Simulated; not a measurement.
{"formula": "FeP2O7", "space_group": "P2_1/m", "property": "plasma frequency and Fermi velocity", "method": {"name": "r²SCAN+U (U = 2.5 eV on Fe)", "program": "The DFT code and BoltzTraP2 26.3.1", "known_error": "In our tests on 28 metals, its plasma frequencies missed the measured ones by 13% in the median and were mostly too high, most of all in the magnets Fe and FeSn, at 1.7 and 2.6 times the measured."}, "notes": ["BoltzTraP2 interpolated the bands from 567 irreducible k-points. The sums over the Fermi surface are at 300 K, without spin–orbit coupling. The plasma frequency is Drude's, unscreened. All electrons are taken to have one mean free path λ, which isn't calculated. Correlations that make electrons heavier are left out.", "These figures depend on the U, and this method can leave a real Mott insulator metallic.", "These are the figures of the magnetic order that is given, and can change much with that order.", "The remaining notes are on the crystal's structure and ground state.", "r²SCAN+U can choose the wrong magnetic order, or give one to a crystal that really has none."], "caution": "The crystal's structure or ground state is in some doubt; see the notes after the results.", "structure": {"cell": {"a": 6.749, "b": 5.28, "c": 8.37, "beta": 108.99}, "sites": [["Fe", "2e", 0.2041, 0.25, 0.2724], ["P", "2e", 0.1178, 0.25, 0.8408], ["P", "2e", 0.4456, 0.25, 0.6833], ["O", "2e", 0.1371, 0.25, 0.0244], ["O", "2e", 0.2618, 0.25, 0.5215], ["O", "2e", 0.3526, 0.25, 0.8364], ["O", "4f", 0.0126, 0.0138, 0.7485], ["O", "4f", 0.4205, 0.5152, 0.2941]], "relaxed_in": "r²SCAN+U (U = 2.5 eV on Fe)", "starting_structure": "a calculated one from the Alexandria database"}, "values": {"plasma_frequency_eV": 1.13, "rms_fermi_velocity_1e5_m_per_s": 1.33, "resistivity_times_mean_free_path_1e-16_ohm_m2": 54.9, "lowest_plasma_frequency_eV": 0.56, "highest_plasma_frequency_eV": 1.69, "resistivity_times_mean_free_path_along_best_axis_1e-16_ohm_m2": 24.9, "resistivity_times_mean_free_path_along_worst_axis_1e-16_ohm_m2": 199, "spin_polarisation_of_current_percent": -100}, "ground_state": {"method": "r²SCAN+U", "program": "dft", "energy_above_hull_meV_per_atom": 105, "magnetic_order": "ferromagnetic", "kind_of_order_is_decided_in_this_method": false}, "notes_on_the_results": {"notes": ["The plasma frequency is 1.69 eV along b, 0.79 at 16° from [101] and 0.56 at 3° from [10−1], with a root mean square of 1.13.", "The resistivity times λ is 24.9 × 10⁻¹⁶ Ω m² along b, 105 at 17° from [101] and 199 at 4° from [10−1], with a harmonic mean of 54.9.", "The mean plasma frequency is 0.00 eV for the majority spin and 1.13 eV for the minority spin, which add in squares. In these sums the two spins have 0.00 and 0.39 states per eV and atom. With one relaxation time, the current's spin polarisation is 100%, in favour of the minority spin.", "The remaining notes are on the crystal's structure and ground state.", "Another structure of this formula, one from the Materials Project in space group P2_1/c, lies 8 meV per atom below the crystal.", "The magnetic order is undecided, since the lowest states are too close to rank with confidence.", "The crystal comes out as a metal with its U, which suits insulators: a U favours moments, and an order of charges or orbitals that would open a gap can be missed."]}, "run_times": {"this_property": ["r²SCAN+U single point with band energies, 6 runs (20 atoms, 320 k-points, spin-polarised): from 38 s (bands at 84 k-points) to 85 s (bands at 320 k-points) on 16 vCPUs (AMD EPYC), summing to 6.3 min.", "BoltzTraP2, band interpolation and Boltzmann transport, 3 runs (20 atoms, 10 bands): from 3 s (84 irreducible k-points) to 4 s (567 irreducible k-points) on 4 vCPUs (Intel Xeon), summing to 10 s.", "Together these used 1.7 vCPU-hours."]}}